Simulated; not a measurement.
{"formula": "C2H9N4O4P", "space_group": "Cc", "property": "electric field gradients and quadrupole couplings", "method": {"name": "r²SCAN+rVV10", "program": "dft", "known_error": "In our tests on 74 crystals, 83 quadrupole couplings of various elements lay typically 10% from the measured ones, and within 25% four times in five, though small ones can be far off."}, "notes": ["The gradients are for atoms at rest. Vzz is the tensor's principal value of largest size. A coupling is the size of eQVzz/h, for the isotope's tabulated quadrupole moment Q (Stone, IAEA, INDC(NDS)-0833, 2021). A site's number counts its element's sites in the structure's order.", "Our tests had no ²H, and no ¹⁴N in a molecule. Where water or a CH₃, NH₃ or NH₄ group turns, a measured coupling is an average, and can be far smaller.", "The remaining notes are on the crystal's structure and ground state.", "In a crystal of molecules, the gap in r²SCAN+rVV10 was typically 35 to 45% narrower than by G₀W₀ in our tests."], "structure": {"cell": {"a": 6.632, "b": 6.621, "c": 16.067, "beta": 97.04}, "sites": [["C", "4a", 0, 0.0232, 0], ["C", "4a", 0.2398, 0.4412, 0.0889], ["H", "4a", 0.0565, 0.091, 0.6177], ["H", "4a", 0.067, 0.3374, 0.173], ["H", "4a", 0.2513, 0.0583, 0.9398], ["H", "4a", 0.2195, 0.4139, 0.4452], ["H", "4a", 0.3019, 0.0167, 0.5426], ["H", "4a", 0.3299, 0.2898, 0.2001], ["H", "4a", 0.3777, 0.4008, 0.7834], ["H", "4a", 0.4219, 0.3572, 0.3851], ["H", "4a", 0.454, 0.0412, 0.3193], ["P", "4a", 0.2643, 0.2226, 0.7717], ["O", "4a", 0.0531, 0.2616, 0.7953], ["O", "4a", 0.0974, 0.4934, 0.5394], ["O", "4a", 0.2776, 0.1422, 0.6851], ["O", "4a", 0.3781, 0.0772, 0.841], ["N", "4a", 0.1969, 0.0256, 0.9947], ["N", "4a", 0.2135, 0.349, 0.1607], ["N", "4a", 0.3679, 0.4196, 0.4358], ["N", "4a", 0.4405, 0.4579, 0.0732]], "relaxed_in": "r²SCAN+rVV10", "starting_structure": "a measured one from the Crystallography Open Database"}, "values": {"sites": {"C1": {"Vzz_1e21_V_per_m2": 2.6, "asymmetry": 0.38}, "C2": {"Vzz_1e21_V_per_m2": 2.52, "asymmetry": 0.72}, "H1": {"Vzz_1e21_V_per_m2": 2.51, "asymmetry": 0.29, "isotope": "2H", "quadrupole_coupling_size_MHz": 0.174, "highest_NQR_line_MHz": 0.143}, "H2": {"Vzz_1e21_V_per_m2": 3.18, "asymmetry": 0.19, "isotope": "2H", "quadrupole_coupling_size_MHz": 0.22, "highest_NQR_line_MHz": 0.176}, "H3": {"Vzz_1e21_V_per_m2": 3.22, "asymmetry": 0.18, "isotope": "2H", "quadrupole_coupling_size_MHz": 0.222, "highest_NQR_line_MHz": 0.177}, "H4": {"Vzz_1e21_V_per_m2": 3.31, "asymmetry": 0.15, "isotope": "2H", "quadrupole_coupling_size_MHz": 0.229, "highest_NQR_line_MHz": 0.18}, "H5": {"Vzz_1e21_V_per_m2": 3.4, "asymmetry": 0.14, "isotope": "2H", "quadrupole_coupling_size_MHz": 0.235, "highest_NQR_line_MHz": 0.185}, "H6": {"Vzz_1e21_V_per_m2": 3.3, "asymmetry": 0.21, "isotope": "2H", "quadrupole_coupling_size_MHz": 0.228, "highest_NQR_line_MHz": 0.183}, "H7": {"Vzz_1e21_V_per_m2": 1.7, "asymmetry": 0.01, "isotope": "2H", "quadrupole_coupling_size_MHz": 0.117, "highest_NQR_line_MHz": 0.089}, "H8": {"Vzz_1e21_V_per_m2": 3.16, "asymmetry": 0.19, "isotope": "2H", "quadrupole_coupling_size_MHz": 0.218, "highest_NQR_line_MHz": 0.174}, "H9": {"Vzz_1e21_V_per_m2": 2.27, "asymmetry": 0.1, "isotope": "2H", "quadrupole_coupling_size_MHz": 0.157, "highest_NQR_line_MHz": 0.122}, "P": {"Vzz_1e21_V_per_m2": 4.57, "asymmetry": 0.29}, "O1": {"Vzz_1e21_V_per_m2": 7.77, "asymmetry": 0.17, "isotope": "17O", "quadrupole_coupling_size_MHz": 4.81, "highest_NQR_line_MHz": 1.43}, "O2": {"Vzz_1e21_V_per_m2": -12.5, "asymmetry": 0.73, "isotope": "17O", "quadrupole_coupling_size_MHz": 7.74, "highest_NQR_line_MHz": 2.14}, "O3": {"Vzz_1e21_V_per_m2": 7.0, "asymmetry": 0.3, "isotope": "17O", "quadrupole_coupling_size_MHz": 4.34, "highest_NQR_line_MHz": 1.28}, "O4": {"Vzz_1e21_V_per_m2": 10.7, "asymmetry": 0.71, "isotope": "17O", "quadrupole_coupling_size_MHz": 6.62, "highest_NQR_line_MHz": 1.84}, "N1": {"Vzz_1e21_V_per_m2": -7.28, "asymmetry": 0.42, "Vzz_axis": "at 88° to the line to its nearest atom, an H", "isotope": "14N", "quadrupole_coupling_size_MHz": 3.6, "highest_NQR_line_MHz": 3.08}, "N2": {"Vzz_1e21_V_per_m2": -7.65, "asymmetry": 0.31, "Vzz_axis": "at 89° to the line to its nearest atom, an H", "isotope": "14N", "quadrupole_coupling_size_MHz": 3.78, "highest_NQR_line_MHz": 3.13}, "N3": {"Vzz_1e21_V_per_m2": -7.25, "asymmetry": 0.48, "Vzz_axis": "at 85° to the line to its nearest atom, an H", "isotope": "14N", "quadrupole_coupling_size_MHz": 3.58, "highest_NQR_line_MHz": 3.12}, "N4": {"Vzz_1e21_V_per_m2": -7.8, "asymmetry": 0.5, "Vzz_axis": "at 88° to the line to its nearest atom, an H", "isotope": "14N", "quadrupole_coupling_size_MHz": 3.85, "highest_NQR_line_MHz": 3.38}}}, "ground_state": {"method": "r²SCAN+rVV10", "program": "dft", "energy_above_hull_meV_per_atom": 85, "magnetic_order": "none"}, "notes_on_the_results": {"notes": ["By Löwdin's projections, N1's p orbital along the axis of Vzz holds 1.65 electrons, and the two across it 1.29 each on average; N2's p orbital along the axis of Vzz holds 1.67 electrons, and the two across it 1.29 each on average; N4's p orbital along the axis of Vzz holds 1.61 electrons, and the two across it 1.25 each on average. These counts move charge from anions to cations, so they compare only between sites with like neighbours, and to about 0.03 electron. In our tests such counts followed large changes of a gradient, but not always those of about 10%.", "The remaining notes are on the crystal's structure and ground state.", "Its volume ends 6% smaller than in the measured structure from which it began. The calculation leaves out thermal and zero-point expansion."]}, "run_times": {"this_property": ["r²SCAN+rVV10 single point with electric field gradients (40 atoms, 120 k-points): 28 s on 16 vCPUs (AMD EPYC).", "r²SCAN+rVV10 single point (40 atoms, 120 k-points): 33 s on 16 vCPUs (AMD EPYC).", "Together these used 16 vCPU-minutes."]}}